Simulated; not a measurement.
{"formula": "Sr2Eu2SnF10", "space_group": "I4/mmm", "property": "magnetic ground state among collinear orders", "method": {"name": "r²SCAN", "program": "dft", "known_error": "On compounds whose moments are Eu's in our tests, it told rightly whether a magnet has a net moment or is an antiferromagnet in 40 of 65, gave a net moment to 25 of the 51 antiferromagnets, and gave moments to all 6 that have no magnetic order. Its competing phases and elements may have used any of our builds. Put on one zero, their energies agreed within 0.13 meV per atom in nine of ten, but about one magnetic run in fifty ended in another state."}, "notes": ["The moments are spins alone, and a site's is that within a sphere whose radius is about 0.4 of its atom's shortest bond.", "The values with spin–orbit coupling rest on a further run, with no atom moved and the spins started along c. All the others leave it out.", "The polarisation is averaged over about 0.1 eV.", "r²SCAN can make the volume of a compound of divalent Eu 5% too small.", "Going by its formulas, the lowest mixture of competing phases holds more trivalent Eu than the crystal does. r²SCAN binds that ion too weakly, and so puts the crystal too low against that mixture, by up to about 40 meV per atom.", "r²SCAN can choose the wrong magnetic order in a metal."], "caution": "Some of these results are doubtful; see the notes after them.", "structure": {"cell": {"a": 4.104, "c": 29.018}, "sites": [["Sr", "4e", 0, 0, 0.2002], ["Eu", "4e", 0, 0, 0.3999], ["Sn", "2a", 0, 0, 0], ["F", "4d", 0, 0.5, 0.25], ["F", "8g", 0, 0.5, 0.0511], ["F", "8g", 0, 0.5, 0.1505]], "relaxed_in": "r²SCAN", "starting_structure": "a calculated one, made by putting other elements into a structure from the Materials Project or the Crystallography Open Database and relaxing it with the learned potential PET-OMat"}, "values": {"magnetic_order": "ferromagnetic", "kind_of_order_is_decided_in_this_method": false, "net_moment_μB_per_formula_unit": 13.94, "magnetisation_T": 0.66, "site_moments_μB": {"Eu": 6.74}, "spin_polarisation_at_fermi_level_percent": 87, "with_spin_orbit": {"sizes_of_spin_moments_μB": {"Eu": 6.7}, "net_spin_moment_μB_per_formula_unit": 13.86}, "without_it_on_the_same_k_points": {"sizes_of_spin_moments_μB": {"Eu": 6.74}, "net_spin_moment_μB_per_formula_unit": 13.97}, "list_of_orders": [{"order": "spins opposed in none of the Eu–Eu pairs at 4.10 Å, none at 5.81 Å and all at 9.17 Å", "energy_meV_per_magnetic_atom": 0.0}, {"order": "parallel spins", "energy_meV_per_magnetic_atom": 0}, {"order": "spins opposed in none of the Eu–Eu pairs at 4.10 Å, 1/5 at 5.81 Å and none at 9.17 Å", "energy_meV_per_magnetic_atom": 0.2}, {"order": "spins opposed in none of the Eu–Eu pairs at 4.10 Å, 1/5 at 5.81 Å and all at 9.17 Å", "energy_meV_per_magnetic_atom": 1.2}, {"order": "spins opposed in all of the Eu–Eu pairs at 4.10 Å, 1/5 at 5.81 Å and half at 9.17 Å", "energy_meV_per_magnetic_atom": 1.3}]}, "ground_state": {"method": "r²SCAN", "program": "dft", "energy_above_hull_meV_per_atom": 118}, "notes_on_the_results": {"notes": ["By their coarse meshes of k-points, the list's energies can be several meV off.", "The magnetic order is undecided, since the lowest states are too close to rank with confidence. One of them has opposed spins and no net moment, and the values are for another.", "This is the lowest state found from 12 collinear starts. The list's distances and energies, per Eu, are from rougher runs with fewer k-points, on the structure relaxed from parallel spins. With the full k-points, and relaxed only where that promised a gain, the best other state lies within 0.1 meV per Eu of it. The list leaves out further states, from +1.3 up.", "It isn't a half-metal: the minority spin has a gap of 3.96 eV, but the Fermi level lies 0.21 eV above it. r²SCAN puts europium's filled 4f states too high, which often closes a gap, and then makes its magnetic order and spin polarisation unreliable. In that functional the crystal's electrons nearly fill whole bands, so the real one may well be a semiconductor.", "Spin–orbit coupling takes the ground state's density of states at the Fermi level from 0.22 to 0.80 per eV per atom. So large a change may come from a sharp peak, and is then unreliable."]}}